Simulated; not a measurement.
{"formula": "AgSb2F12", "space_group": "P-1", "property": "vacancy", "of": {"defect": "F vacancy", "charge": 0}, "method": {"name": "r²SCAN+rVV10 supercell, relaxed in a fixed cell", "program": "dft", "known_error": "In 25 pure metals the vacancy's energy was 0.3 eV from the measured one on average and up to 1.1 eV off, and five vacancies other than O's in compounds with a gap were 0.2 to 1.1 eV too low; no alloy or metallic compound was checked, and of magnetic compounds only two oxides, whose O vacancies were 0.3 and 0.9 eV too high."}, "notes": ["Only the neutral defect was calculated, though in a crystal with a gap a charged one may cost less.", "An element's sites are numbered in the order in which the structure lists them.", "The values leave out spin–orbit coupling.", "The remaining notes are on the crystal's structure and ground state.", "Without a U, the gap in r²SCAN+rVV10 of a compound with moments on an open d shell can be several times too narrow.", "r²SCAN+rVV10 can choose the wrong magnetic order, or give one to a crystal that really has none."], "caution": "Some of these results are doubtful; see the notes after them.", "structure": {"cell": {"a": 5.01, "b": 5.343, "c": 8.515, "alpha": 76.81, "beta": 89.74, "gamma": 68.05}, "sites": [["Ag", "1a", 0, 0, 0], ["Sb", "2i", 0.2392, 0.5262, 0.7273], ["F", "2i", 0.1507, 0.2515, 0.2742], ["F", "2i", 0.1736, 0.2762, 0.6274], ["F", "2i", 0.1991, 0.2896, 0.9352], ["F", "2i", 0.3068, 0.7428, 0.8704], ["F", "2i", 0.3091, 0.7527, 0.546], ["F", "2i", 0.3623, 0.6954, 0.2214]], "relaxed_in": "r²SCAN+rVV10", "starting_structure": "a measured one from the Crystallography Open Database"}, "values": {"formation_energy_with_its_atom_put_in_its_element_eV": null, "element_as": null, "change_of_net_moment_muB": null}, "ground_state": {"method": "r²SCAN+rVV10", "program": "dft", "energy_above_hull_meV_per_atom": 0, "magnetic_order": "antiferromagnetic", "kind_of_order_is_decided_in_this_method": false}, "notes_on_the_results": {"notes": ["Those differ slightly, which adds to the error of any difference between the runs, and can by itself fail a check.", "Its energy isn't settled. Of the 51 atoms over 5.0 Å away, it moves 1 by more than the 0.5 Å that is allowed. The largest such move is F's 0.55 Å, so the supercell may be too small for it, or the crystal unstable. With the atom put back, the supercell doesn't return to the crystal's state, but stays 5.69 eV above it. In a supercell of 90 atoms that repeats every 10.7 Å, the calculation gave 2.22 eV for the vacancy on F6, against F₂ molecules. Relaxed again without the vacancy, the supercell stays 5.69 eV above the undistorted crystal, so the vacancy is set against the undistorted one, with only 0.05 eV taken off for that. The cell's net moment changed by 1.05 μB. A lone vacancy's energy in this crystal may be very different, so nothing here counts as a value. A learned potential (PET-OMat) gave DFT its first guess.", "The remaining notes are on the crystal's structure and ground state.", "Its volume ends 7% smaller than in the measured structure from which it began. The calculation leaves out thermal and zero-point expansion.", "The magnetic order is undecided, since the lowest states are too close to rank with confidence.", "The gap depends on the order: in r²SCAN+rVV10 and on the same k-points, another state, with a net moment of 1.0 μB per formula unit, has a gap that is 0.10 eV narrower."]}, "run_times": {"this_property": ["The learned potential PET-OMat, relaxations of a supercell with a vacancy (89 atoms, 6 defect positions): 5.3 min on 16 vCPUs (Intel Xeon).", "r²SCAN+rVV10 relaxation in a fixed cell, 23 runs (8 k-points, spin-polarised): from 74 s (89 atoms, 2 steps) to 9.1 min (90 atoms, 17 steps) on 16 vCPUs (Intel Xeon), summing to 84 min.", "r²SCAN+rVV10 single point, 33 runs (spin-polarised): from 15 s (30 atoms, 24 k-points) to 4.3 min (89 atoms, 18 k-points) on 16 vCPUs, summing to 57 min.", "r²SCAN+rVV10 relaxation in a fixed cell, 2 runs (89 atoms, 8 k-points, spin-polarised): 89 min (18 steps) and 2.1 h (29 steps) on 16 vCPUs (Intel Xeon).", "Together these used 96 vCPU-hours.", "Its runs, timed or not, include those on the perfect crystal, but not any shared ones behind its element's energy."]}}